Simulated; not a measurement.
{"series": "Permittivity and gap: perovskite BaTiO₃ with 1 Bi for Ba and 1 M for Ba in 8 formula units, in the lowest arrangement found, stress-free", "what_changes": "M", "about": "These values are gathered from the members' own records, and the series may have further members that aren't given here. A pair of members is compared in the methods that have both. The methods disagree on it if two put it in opposite orders, each by more than any stated margin, and it's otherwise too close to tell if one is within that margin. Signs are counted likewise. A percentage is null where the mean size is within the margin. Agreement between methods doesn't show that they're right.", "quantities": [{"quantity": "1000 over the mean static permittivity", "methods_and_checks": ["DFT in VASP at 0 K, in small ordered cells, from structures that the learned potential PET-MAD proposed. Each functional has its own relaxations. A ferroelectric cell's permittivity is that of one frozen domain. So a dopant or strain that makes it more polar can lower it here, and yet raise it at room temperature, by bringing the Curie point nearer. No such permittivity has a check against measurements. Of the checks against measurements that bear on such cells, r²SCAN+rVV10 passed 2 and missed 3, as the members' records say. It missed the check of changes with doping and alloying. A doped cell is one arrangement in one shape of cell, either of which can decide the sign of a change."], "members": [{"member": "K", "note": "By formal charges, its ions' shifts give a polarisation in µC/cm² of 35.2 in r²SCAN+rVV10, 34.8 in PBEsol and 28.8 in the LDA. Its own record lists a doubt.", "r²SCAN+rVV10": 3.0, "PBEsol": 2.7, "LDA": 3.5}, {"member": "Li", "note": "As the cell repeats, its added Li and Bi atoms form endless rows of sites under 4 Å apart. By formal charges, its ions' shifts give a polarisation in µC/cm² of 41.8 in r²SCAN+rVV10, 41.6 in PBEsol and 36.2 in the LDA. Its own record lists a doubt.", "r²SCAN+rVV10": 9.1, "PBEsol": 8.7, "LDA": 9.0}, {"member": "Na", "note": "By formal charges, its ions' shifts give a polarisation in µC/cm² of 36 in r²SCAN+rVV10, 35.1 in PBEsol and 30 in the LDA. Its own record lists a doubt.", "r²SCAN+rVV10": 3.0, "PBEsol": 3.9, "LDA": 3.1}], "agreement": {"margin": 0.3, "all methods": {"on_each_member's_sign": {"agree": 3, "disagree": 0}, "on_each_pair's_order": {"agree": 2, "disagree": 1}}, "PBEsol against r²SCAN+rVV10": {"on_each_member's_sign": {"agree": 3, "disagree": 0}, "on_each_pair's_order": {"agree": 2, "disagree": 0, "too_close_to_tell": 1}, "mean_difference": 0.0667, "mean_absolute_difference_as_percent_of_the_mean_size": 10.6, "mean_absolute_difference_in_changes_between_members_as_percent_of_their_mean_size": 21.3}, "LDA against r²SCAN+rVV10": {"on_each_member's_sign": {"agree": 3, "disagree": 0}, "on_each_pair's_order": {"agree": 2, "disagree": 0, "too_close_to_tell": 1}, "mean_difference": 0.167, "mean_absolute_difference_as_percent_of_the_mean_size": 4.6, "mean_absolute_difference_in_changes_between_members_as_percent_of_their_mean_size": 9.8}}}, {"quantity": "the permittivity between fields of ±1 MV/cm along the most polarisable axis", "methods_and_checks": ["DFT in VASP at 0 K, in small ordered cells, from structures that the learned potential PET-MAD proposed. Each functional has its own relaxations. Of the checks against measurements that bear on such cells, r²SCAN+rVV10 passed none and missed 1, as the members' records say. A doped cell is one arrangement in one shape of cell, either of which can decide the sign of a change."], "members": [{"member": "K", "note": "Its own record lists a doubt.", "r²SCAN+rVV10": 134.0, "PBEsol": 142.0, "LDA": 157.0}, {"member": "Li", "note": "As the cell repeats, its added Li and Bi atoms form endless rows of sites under 4 Å apart. Its own record lists a doubt.", "r²SCAN+rVV10": 104.0, "PBEsol": 110.0, "LDA": 116.0}, {"member": "Na", "note": "The field switches it in r²SCAN+rVV10 and PBEsol. Its own record lists a doubt.", "r²SCAN+rVV10": 133.0, "PBEsol": 143.0, "LDA": 149.0}], "agreement": {"margin": 4.0, "all methods": {"on_each_member's_sign": {"agree": 3, "disagree": 0}, "on_each_pair's_order": {"agree": 2, "disagree": 0, "too_close_to_tell": 1}}, "PBEsol against r²SCAN+rVV10": {"on_each_member's_sign": {"agree": 3, "disagree": 0}, "on_each_pair's_order": {"agree": 2, "disagree": 0, "too_close_to_tell": 1}, "mean_difference": 8.0, "mean_absolute_difference_as_percent_of_the_mean_size": 6.5, "mean_absolute_difference_in_changes_between_members_as_percent_of_their_mean_size": 13.3}, "LDA against r²SCAN+rVV10": {"on_each_member's_sign": {"agree": 3, "disagree": 0}, "on_each_pair's_order": {"agree": 2, "disagree": 0, "too_close_to_tell": 1}, "mean_difference": 17.0, "mean_absolute_difference_as_percent_of_the_mean_size": 13.7, "mean_absolute_difference_in_changes_between_members_as_percent_of_their_mean_size": 36.7}}}, {"quantity": "the gap, in eV", "methods_and_checks": ["DFT in VASP at 0 K, in small ordered cells, from structures that the learned potential PET-MAD proposed. Each functional has its own relaxations, but for the hybrids and any G₀W₀, which are on the r²SCAN+rVV10 structures. Of the checks against measurements that bear on such cells, HSE06 passed 1 and missed none, as the members' records say. A doped cell is one arrangement in one shape of cell, either of which can decide the sign of a change."], "members": [{"member": "K", "note": "Its own record lists a doubt.", "r²SCAN+rVV10": 2.18, "PBEsol": 1.83, "LDA": 1.82, "HSE06": 3.35, "dielectric-dependent hybrid": 3.33}, {"member": "Li", "note": "As the cell repeats, its added Li and Bi atoms form endless rows of sites under 4 Å apart. Its own record lists a doubt.", "r²SCAN+rVV10": 2.28, "PBEsol": 1.91, "LDA": 1.89, "HSE06": 3.45, "dielectric-dependent hybrid": 3.46}, {"member": "Na", "note": "Its own record lists a doubt.", "r²SCAN+rVV10": 2.21, "PBEsol": 1.85, "LDA": 1.84, "HSE06": 3.38, "dielectric-dependent hybrid": 3.37}], "agreement": {"margin": 0.02, "all methods": {"on_each_member's_sign": {"agree": 3, "disagree": 0}, "on_each_pair's_order": {"agree": 2, "disagree": 0, "too_close_to_tell": 1}}, "PBEsol against r²SCAN+rVV10": {"on_each_member's_sign": {"agree": 3, "disagree": 0}, "on_each_pair's_order": {"agree": 2, "disagree": 0, "too_close_to_tell": 1}, "mean_difference": -0.36, "mean_absolute_difference_as_percent_of_the_mean_size": 16.2, "mean_absolute_difference_in_changes_between_members_as_percent_of_their_mean_size": 20.0}, "LDA against r²SCAN+rVV10": {"on_each_member's_sign": {"agree": 3, "disagree": 0}, "on_each_pair's_order": {"agree": 2, "disagree": 0, "too_close_to_tell": 1}, "mean_difference": -0.373, "mean_absolute_difference_as_percent_of_the_mean_size": 16.8, "mean_absolute_difference_in_changes_between_members_as_percent_of_their_mean_size": 30.0}, "HSE06 against r²SCAN+rVV10": {"on_each_member's_sign": {"agree": 3, "disagree": 0}, "on_each_pair's_order": {"agree": 3, "disagree": 0}, "mean_difference": 1.17, "mean_absolute_difference_as_percent_of_the_mean_size": 52.6, "mean_absolute_difference_in_changes_between_members_as_percent_of_their_mean_size": 0.0}, "dielectric-dependent hybrid against r²SCAN+rVV10": {"on_each_member's_sign": {"agree": 3, "disagree": 0}, "on_each_pair's_order": {"agree": 3, "disagree": 0}, "mean_difference": 1.16, "mean_absolute_difference_as_percent_of_the_mean_size": 52.3, "mean_absolute_difference_in_changes_between_members_as_percent_of_their_mean_size": 30.0}}}]}